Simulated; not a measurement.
{"material": "amorphous Zr₆₄Si₃₆", "nominal_atomic_percent": {"Si": 36.0, "Zr": 64.0}, "how_its_cells_were_made": "The learned potential PET-MAD-S 1.6 cooled 6 melts of about 100 atoms (starting temperature 2600 to 2800 K) at 28 to 31 K/ps, with its pressure corrected to DFT's, to 45% of their starting temperature, and then to 300 K in a few ps. VASP, in r²SCAN at one k-point, without spin, then relaxed each glass's atoms and volume at 0 K. So fast a quench leaves more disorder than a real glass has, and the composition may really crystallise or unmix.", "cell": "Number 1 of 6. One cell's values scatter about the glass's.", "atoms_in_the_cell": {"Si": 36, "Zr": 64}, "structure": {"method": "A learned potential's quench, relaxed in r²SCAN by VASP.", "cubic_cell_side_angstrom": 12.547, "positions_angstrom": {"Si": [[5.56, 10.19, 0.74], [0.29, 4.63, 8.3], [8.17, 11.44, 7.01], [12.53, 6.04, 12.49], [10.58, 4.99, 3.55], [4.15, 5.71, 7.53], [4.24, 9.99, 10.11], [5.28, 0.87, 8.94], [6.01, 7.35, 3.86], [3.98, 2.32, 5.15], [10.02, 6.62, 7.16], [11.53, 1.01, 3.13], [0.04, 12.44, 10.18], [6.2, 1.4, 0.45], [8.06, 10.72, 0.13], [10.42, 8.32, 2.05], [1.66, 8.18, 5.65], [3.09, 2.11, 8.92], [6.23, 8.01, 8.43], [1.52, 7.18, 10.93], [2.6, 6.03, 5.61], [2.83, 2.71, 1.34], [7.25, 2.79, 4.44], [4.23, 12.48, 3.9], [1.22, 11.47, 12.08], [9.49, 4.53, 10.88], [10.61, 9.4, 9.6], [7.71, 6.73, 0.23], [0.94, 11.57, 7.84], [10.59, 1.7, 6.98], [4.68, 10.78, 5.76], [10.06, 10.31, 5.52], [7.63, 4.14, 8.1], [1.88, 9.16, 2.25], [10.1, 3.08, 0.1], [5.05, 5.07, 11.44]], "Zr": [[6.2, 0.57, 5.75], [2.55, 5.37, 0.24], [12.31, 5.91, 5.82], [7.14, 6.29, 6.54], [8.03, 1.38, 7.98], [9.54, 8.54, 11.89], [3.15, 0.36, 6.74], [9.17, 0.48, 4.96], [9.37, 2.69, 2.64], [8.45, 11.33, 9.96], [0.54, 11.45, 2.16], [0.78, 9.64, 9.95], [7.29, 9.93, 4.92], [7.39, 6.03, 10.08], [2.84, 12.17, 9.92], [2.22, 10.62, 4.61], [8.68, 8.87, 7.8], [12.25, 12.2, 5.43], [0.18, 6.5, 2.68], [6.6, 8.93, 11.05], [10.24, 4.07, 8.36], [12.17, 3.92, 10.95], [11.99, 2.99, 4.98], [4.79, 4.76, 1.78], [6.81, 12.03, 2.45], [4.1, 7.31, 9.98], [10.33, 1.53, 10.18], [11.38, 6.72, 9.71], [8.74, 0.74, 0.19], [9.6, 7.57, 4.59], [3.15, 7.13, 3.24], [5.23, 3.26, 7.64], [10.74, 11.67, 8.13], [5.81, 11.97, 11.29], [10.88, 11.16, 11.83], [7.66, 5.29, 3.06], [1.61, 1.92, 11.5], [12.53, 8.69, 0.36], [5.0, 4.86, 4.94], [11.98, 8.97, 7.11], [9.91, 11.07, 2.55], [3.08, 9.44, 12.39], [1.79, 1.3, 3.61], [3.61, 12.43, 1.12], [4.68, 9.7, 3.13], [5.82, 10.8, 8.17], [0.44, 1.8, 8.34], [12.26, 9.1, 3.89], [10.08, 5.76, 0.88], [2.31, 4.21, 3.6], [2.65, 4.58, 9.75], [7.26, 2.57, 10.41], [11.81, 1.01, 0.34], [5.2, 7.32, 0.73], [4.55, 8.08, 6.09], [7.36, 3.97, 0.3], [2.87, 9.77, 7.7], [1.68, 6.95, 8.09], [2.24, 3.64, 6.67], [7.67, 8.75, 2.02], [12.47, 3.62, 1.7], [5.24, 2.3, 2.76], [4.35, 2.46, 11.46], [9.16, 4.08, 5.68]]}}, "density": {"method": "The volume that VASP's r²SCAN gave after the learned potential's quench.", "known_error": "Against 31 measured amorphous metals it was 3% high on average, and its root-mean-square error in a change was 9%.", "g_per_cm3": 5.76}, "resistivity": {"method": "Calculated by the Kubo–Greenwood formula, in r²SCAN without spin, by our plane-wave PAW DFT code, at 500 eV on a shifted 3×3×3 mesh. The formula's delta function is broadened to a half-width of 0.1 eV at 1/e of its height. The conductivity is averaged over the axes. The structure is VASP's relaxed one, with no thermal motion, so the temperature enters only by the Fermi function. Spin–orbit coupling, localisation beyond the cell, and a real sample's impurities, voids and surfaces are left out.", "known_error": "It narrowly missed our bar on 93 measured amorphous metals with under 40% of Mn, Fe and Co. It was about 10% low on average, and the root-mean-square error of the logarithm was 26% (32% among films), against 53% for one constant. By a split made afterwards, the 71 that are based on transition metals give 21% against 28%, with 83% of clearly different pairs in the right order, where our bar is 85%. All ten that measure over 300 µΩ cm came out at 0.4 to 0.7 of that. Only one of the 93 held nitrogen, and none was a boride or phosphide of an early transition metal.", "cautions": ["Some of these results are doubtful; see the notes after them."], "at_300_k_microohm_cm": 216.0, "at_other_broadenings_microohm_cm": {"0.05 eV": 225.0, "0.2 eV": 207.0, "0.4 eV": 196.0}, "notes_on_the_results": {"cautions": ["In this cell, the program found no broadening at which the conductivity is level at 300 K.", "The ten checked alloys that were calculated at over 200 µΩ cm came out at 0.5 to 1.4 of their measured values, and mostly too low."]}}, "density_of_states": {"method": "Our sums over the same levels, in r²SCAN without spin, by our plane-wave PAW DFT code, each broadened by exp(−x²/s²) with s = 0.15 eV, and counting both spins.", "known_error": "It wasn't checked against measurements. A measured Sommerfeld coefficient is larger than the bare one, by the electrons' coupling to vibrations and spins.", "at_the_fermi_level_per_ev_and_atom": 0.72}, "run_times": ["r²SCAN ground state and Kubo–Greenwood sums in our DFT code (100 atoms): 195 s on 16 vCPUs (AMD EPYC)."]}